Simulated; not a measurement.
{"series": "Crystals in I4/mmm with 4+4+4 Zn and 1 X in the primitive cell: Hall coefficients", "what_changes": "the element X, and at times its site or the structure's type", "about": "These values are gathered from the members' own records, and the series may have further members that aren't given here. A pair of members is compared in the methods that have both. The methods disagree on it if two put it in opposite orders, each by more than any stated margin, and it's otherwise too close to tell if one is within that margin. Signs are counted likewise. A percentage is null where the mean size is within the margin. Agreement between methods doesn't show that they're right.", "quantities": [{"quantity": "the mean weak-field Hall coefficient at 295 K, for equal mean free paths, in 1e-10 m³/C", "methods_and_checks": ["Plane-wave PAW DFT, on perfect crystals at zero pressure, some of which may really be disordered, or stable only at another pressure or temperature. The main method is r²SCAN. Every method takes the main one's 0 K lattice. The transport is semiclassical, and the scattering isn't calculated: all states are assumed to have equal paths. The mean is a third of the Hall tensor's trace, and is negative for electrons. Our Hall coefficients missed their lab check, which was fixed beforehand for equal paths. In 15 nonmagnetic compounds at room temperature, two of them silicides and none an aluminide, the main method's differed from the measured ones by a median 59%, with one sign wrong, and 5 of 14 elements' signs were wrong too. For equal times the compounds' differed by 57%, with no sign wrong. With the phonons' own scattering they differed by 39%, with no sign wrong, in the 14 that gave a value. Most of the measurements are of films or were read off figures, and three doubtful ones were left out. Other studies of three of our worst misses, which we looked for only afterwards, differ from those used by up to tenfold and lie nearer to ours, so these figures may overstate our errors up to twofold."], "members": [{"member": "ScZn12 (I4/mmm)", "note": "The mean Hall coefficient's sign depends on the scattering: r²SCAN's for equal paths is the opposite of that for equal times, and so may be wrong. In r²SCAN its bands' parts of the mean Hall coefficient for equal paths nearly cancel, so unequal scattering could change even its sign.", "r²SCAN": 0.868, "PBEsol": 0.999, "LAK": 0.786, "HSE06": 0.795}, {"member": "YZn12 (I4/mmm)", "note": "The mean Hall coefficient's sign depends on the scattering: r²SCAN's for equal paths is the opposite of that for equal times, and so may be wrong. In r²SCAN its bands' parts of the mean Hall coefficient for equal paths nearly cancel, so unequal scattering could change even its sign.", "r²SCAN": 1.15, "PBEsol": 1.37, "LAK": 0.918, "HSE06": 1.02, "r²SCAN with spin–orbit coupling": 1.15}, {"member": "LuZn12 (I4/mmm)", "note": "The mean Hall coefficient's sign depends on the scattering: r²SCAN's for equal paths is the opposite of that for equal times, and so may be wrong. In r²SCAN its bands' parts of the mean Hall coefficient for equal paths nearly cancel, so unequal scattering could change even its sign.", "r²SCAN": 0.968, "PBEsol": 0.619, "LAK": 0.875, "HSE06": 0.873, "r²SCAN with spin–orbit coupling": 0.961}], "agreement": {"margin": 0.05, "all methods": {"on_each_member's_sign": {"agree": 3, "disagree": 0}, "on_each_pair's_order": {"agree": 1, "disagree": 1, "too_close_to_tell": 1}}, "PBEsol against r²SCAN": {"on_each_member's_sign": {"agree": 3, "disagree": 0}, "on_each_pair's_order": {"agree": 2, "disagree": 1}, "mean_difference": 0.000667, "mean_absolute_difference_as_percent_of_the_mean_size": 23.4, "mean_absolute_difference_in_changes_between_members_as_percent_of_their_mean_size": 201.8}, "LAK against r²SCAN": {"on_each_member's_sign": {"agree": 3, "disagree": 0}, "on_each_pair's_order": {"agree": 2, "disagree": 0, "too_close_to_tell": 1}, "mean_difference": -0.136, "mean_absolute_difference_as_percent_of_the_mean_size": 13.6, "mean_absolute_difference_in_changes_between_members_as_percent_of_their_mean_size": 53.2}, "HSE06 against r²SCAN": {"on_each_member's_sign": {"agree": 3, "disagree": 0}, "on_each_pair's_order": {"agree": 3, "disagree": 0}, "mean_difference": -0.0993, "mean_absolute_difference_as_percent_of_the_mean_size": 10.0, "mean_absolute_difference_in_changes_between_members_as_percent_of_their_mean_size": 20.2}, "r²SCAN with spin–orbit coupling against r²SCAN": {"on_each_member's_sign": {"agree": 2, "disagree": 0}, "on_each_pair's_order": {"agree": 1, "disagree": 0}, "mean_difference": -0.0035, "mean_absolute_difference_as_percent_of_the_mean_size": 0.3, "mean_absolute_difference_in_changes_between_members_as_percent_of_their_mean_size": 3.8}}}, {"quantity": "the mean weak-field Hall coefficient at 295 K, for equal relaxation times, in 1e-10 m³/C", "methods_and_checks": ["Plane-wave PAW DFT, on perfect crystals at zero pressure, some of which may really be disordered, or stable only at another pressure or temperature. The main method is r²SCAN. Every method takes the main one's 0 K lattice. The transport is semiclassical, and the scattering isn't calculated: all states are assumed to have equal times. The mean is a third of the Hall tensor's trace, and is negative for electrons. Our Hall coefficients missed their lab check, which was fixed beforehand for equal paths. In 15 nonmagnetic compounds at room temperature, two of them silicides and none an aluminide, the main method's differed from the measured ones by a median 59%, with one sign wrong, and 5 of 14 elements' signs were wrong too. For equal times the compounds' differed by 57%, with no sign wrong. With the phonons' own scattering they differed by 39%, with no sign wrong, in the 14 that gave a value. Most of the measurements are of films or were read off figures, and three doubtful ones were left out. Other studies of three of our worst misses, which we looked for only afterwards, differ from those used by up to tenfold and lie nearer to ours, so these figures may overstate our errors up to twofold."], "members": [{"member": "ScZn12 (I4/mmm)", "note": "The mean Hall coefficient's sign depends on the scattering: r²SCAN's for equal paths is the opposite of that for equal times, and so may be wrong. In r²SCAN its bands' parts of the mean Hall coefficient for equal paths nearly cancel, so unequal scattering could change even its sign.", "r²SCAN": -1.52, "PBEsol": -1.42, "LAK": -1.5, "HSE06": -1.49}, {"member": "YZn12 (I4/mmm)", "note": "The mean Hall coefficient's sign depends on the scattering: r²SCAN's for equal paths is the opposite of that for equal times, and so may be wrong. In r²SCAN its bands' parts of the mean Hall coefficient for equal paths nearly cancel, so unequal scattering could change even its sign.", "r²SCAN": -1.15, "PBEsol": -0.999, "LAK": -1.41, "HSE06": -1.25, "r²SCAN with spin–orbit coupling": -1.16}, {"member": "LuZn12 (I4/mmm)", "note": "The mean Hall coefficient's sign depends on the scattering: r²SCAN's for equal paths is the opposite of that for equal times, and so may be wrong. In r²SCAN its bands' parts of the mean Hall coefficient for equal paths nearly cancel, so unequal scattering could change even its sign.", "r²SCAN": -1.17, "PBEsol": -0.976, "LAK": -1.25, "HSE06": -1.22, "r²SCAN with spin–orbit coupling": -1.19}], "agreement": {"margin": 0.05, "all methods": {"on_each_member's_sign": {"agree": 3, "disagree": 0}, "on_each_pair's_order": {"agree": 2, "disagree": 0, "too_close_to_tell": 1}}, "PBEsol against r²SCAN": {"on_each_member's_sign": {"agree": 3, "disagree": 0}, "on_each_pair's_order": {"agree": 2, "disagree": 0, "too_close_to_tell": 1}, "mean_difference": 0.148, "mean_absolute_difference_as_percent_of_the_mean_size": 11.6, "mean_absolute_difference_in_changes_between_members_as_percent_of_their_mean_size": 25.4}, "LAK against r²SCAN": {"on_each_member's_sign": {"agree": 3, "disagree": 0}, "on_each_pair's_order": {"agree": 2, "disagree": 0, "too_close_to_tell": 1}, "mean_difference": -0.107, "mean_absolute_difference_as_percent_of_the_mean_size": 9.4, "mean_absolute_difference_in_changes_between_members_as_percent_of_their_mean_size": 75.7}, "HSE06 against r²SCAN": {"on_each_member's_sign": {"agree": 3, "disagree": 0}, "on_each_pair's_order": {"agree": 2, "disagree": 0, "too_close_to_tell": 1}, "mean_difference": -0.04, "mean_absolute_difference_as_percent_of_the_mean_size": 4.7, "mean_absolute_difference_in_changes_between_members_as_percent_of_their_mean_size": 35.1}, "r²SCAN with spin–orbit coupling against r²SCAN": {"on_each_member's_sign": {"agree": 2, "disagree": 0}, "on_each_pair's_order": {"agree": 0, "disagree": 0, "too_close_to_tell": 1}, "mean_difference": -0.015, "mean_absolute_difference_as_percent_of_the_mean_size": 1.3, "mean_absolute_difference_in_changes_between_members_as_percent_of_their_mean_size": null}}}, {"quantity": "the transverse magnetoresistance at 295 K, in 10 T and for a path of 10 nm, in %", "methods_and_checks": ["Plane-wave PAW DFT, on perfect crystals at zero pressure, some of which may really be disordered, or stable only at another pressure or temperature. The main method is r²SCAN. Every method takes the main one's 0 K lattice. The transport is semiclassical, and the scattering isn't calculated: all states are assumed to have equal paths. It's a mean over three axes at right angles, and has no lab check."], "members": [{"member": "ScZn12 (I4/mmm)", "r²SCAN": 3.0, "PBEsol": 3.0, "LAK": 2.9, "HSE06": 3.0}, {"member": "YZn12 (I4/mmm)", "r²SCAN": 2.9, "PBEsol": 2.9, "LAK": 3.0, "HSE06": 3.0, "r²SCAN with spin–orbit coupling": 2.9}, {"member": "LuZn12 (I4/mmm)", "r²SCAN": 3.1, "PBEsol": 3.2, "LAK": 3.0, "HSE06": 3.1, "r²SCAN with spin–orbit coupling": 3.0}], "agreement": {"margin": 0.01, "all methods": {"on_each_member's_sign": {"agree": 3, "disagree": 0}, "on_each_pair's_order": {"agree": 1, "disagree": 1, "too_close_to_tell": 1}}, "PBEsol against r²SCAN": {"on_each_member's_sign": {"agree": 3, "disagree": 0}, "on_each_pair's_order": {"agree": 3, "disagree": 0}, "mean_difference": 0.0333, "mean_absolute_difference_as_percent_of_the_mean_size": 1.1, "mean_absolute_difference_in_changes_between_members_as_percent_of_their_mean_size": 50.0}, "LAK against r²SCAN": {"on_each_member's_sign": {"agree": 3, "disagree": 0}, "on_each_pair's_order": {"agree": 1, "disagree": 1, "too_close_to_tell": 1}, "mean_difference": -0.0333, "mean_absolute_difference_as_percent_of_the_mean_size": 3.3, "mean_absolute_difference_in_changes_between_members_as_percent_of_their_mean_size": 100.0}, "HSE06 against r²SCAN": {"on_each_member's_sign": {"agree": 3, "disagree": 0}, "on_each_pair's_order": {"agree": 2, "disagree": 0, "too_close_to_tell": 1}, "mean_difference": 0.0333, "mean_absolute_difference_as_percent_of_the_mean_size": 1.1, "mean_absolute_difference_in_changes_between_members_as_percent_of_their_mean_size": 50.0}, "r²SCAN with spin–orbit coupling against r²SCAN": {"on_each_member's_sign": {"agree": 2, "disagree": 0}, "on_each_pair's_order": {"agree": 1, "disagree": 0}, "mean_difference": -0.05, "mean_absolute_difference_as_percent_of_the_mean_size": 1.7, "mean_absolute_difference_in_changes_between_members_as_percent_of_their_mean_size": 50.0}}}]}